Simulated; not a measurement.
{"formula": "Np2Cl8F", "space_group": "P-1", "property": "Bader charges", "method": {"name": "r²SCAN+rVV10, with Bader's analysis of the density", "program": "our DFT code", "known_error": "In our tests on over 100 crystals, our DFT code's and VASP's mean charges of an element differed by 0.01 e in the median, and by about 0.3 e at most, in perchlorates, where our DFT code's match a calculation with all the electrons."}, "notes": ["Sites are numbered by element in the order of the structure's list, and are given only where an element's atoms differ by 0.05 e or more.", "A Bader charge is not an oxidation state: in a salt it's usually smaller, and in an alloy it also counts how the atoms share the space.", "Our own script averages the atoms' charges, and gives any maximum of the density on a bond between two like atoms of a non-metal or metalloid to those atoms.", "The values leave out spin–orbit coupling.", "The remaining notes are on the crystal's structure and ground state.", "A partly filled 5f shell has several states in r²SCAN, and a calculation can end in one that is up to 0.1 eV per atom above the lowest, with another gap and another ranking of the magnetic orders. An order of the 5f electrons can distort a crystal far more here than it really does: in our tests it strained a cubic one by 3.5%.", "The ground state's moments on neptunium are the spins alone, without the orbital moments that spin–orbit coupling brings. The real moments on neptunium, and their order, may be quite different, or they may vanish.", "r²SCAN puts the filled 5f levels of neptunium too high and the empty ones too low, so the real gap may be much wider than r²SCAN's, as it was by 1.5 to 2 eV in our tests of three dioxides.", "r²SCAN+rVV10 can choose the wrong magnetic order, or give one to a crystal that really has none."], "caution": "The crystal's structure or ground state is in some doubt; see the notes after the results.", "structure": {"cell": {"a": 6.961, "b": 7.008, "c": 7.331, "alpha": 70.67, "beta": 87.89, "gamma": 68.7}, "sites": [["Np", "2i", 0.0102, 0.1829, 0.2009], ["Cl", "2i", 0.0821, 0.1576, 0.5707], ["Cl", "2i", 0.1111, 0.524, 0.1733], ["Cl", "2i", 0.3568, 0.6149, 0.7702], ["Cl", "2i", 0.3849, 0.9672, 0.223], ["F", "1a", 0, 0, 0]], "relaxed_in": "r²SCAN+rVV10", "starting_structure": "a calculated one from the Alexandria database"}, "values": {"mean_charges_e": {"Np": 2.42, "Cl": -0.52, "F": -0.72}, "charges_of_unlike_sites_e": {"Cl1": -0.57, "Cl2": -0.58, "Cl3": -0.45, "Cl4": -0.46}, "mean_basin_volumes_Å3": {"Np": 17.2, "Cl": 31.4, "F": 14.5}}, "ground_state": {"method": "r²SCAN+rVV10", "program": "our DFT code", "energy_above_hull_meV_per_atom": 61, "magnetic_order": "ferromagnetic", "kind_of_order_is_decided_in_this_method": false}, "notes_on_the_results": {"notes": ["The basins leave out 4% of the cell, where the density is under 0.001 electrons per bohr³.", "The remaining notes are on the crystal's structure and ground state.", "The crystal's relaxation began in space group C2/m with 11 atoms in the primitive cell, and didn't keep that symmetry.", "The magnetic order is undecided, since the lowest states are too close to rank with confidence."]}, "run_times": {"this_property": ["Our DFT code, r²SCAN+rVV10 single point with Bader charges (22 atoms, 160 k-points, spin-polarised): 11 min on 16 vCPUs (Intel Xeon)."]}}